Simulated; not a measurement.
{"series": "The intrinsic stacking fault on (1 1 1) in fcc Cu(1−x)In(x)", "what_changes": "the composition", "about": "These values are gathered from the members' own records, and the series may have further members that aren't given here. A pair of members is compared in the methods that have both. The methods disagree on it if two put it in opposite orders, each by more than any stated margin, and it's otherwise too close to tell if one is within that margin. Signs are counted likewise. A percentage is null where the mean size is within the margin. Agreement between methods doesn't show that they're right.", "quantities": [{"quantity": "the fault's energy, in mJ/m²", "methods_and_checks": ["r²SCAN relaxed a member in the DFT code, with plane waves and PAW, and any other functional is a single point on that structure, scaled to its own volume but for HSE06 and TASK. The changes from the pure host missed their check against six measured alloys, of Cu, Ag, Ni and Ge. All fell, as measured, but five fell too far, and the median error was 91% (19 mJ/m²). In Cu that can take the energy below zero, where the measured ones stay positive. The one semiconductor was GeSi, whose measured change is within its own error. Real alloys needn't be random."], "members": [{"member": "x = 0", "r2SCAN": 48.1, "PBEsol": 46.1, "RPBE": 36.2}, {"member": "x = 0.083", "note": "Its 3 quasirandom cells span 10.0 mJ/m².", "r2SCAN": 7.9, "PBEsol": 4.7, "RPBE": 7.4}], "agreement": {"margin": 3.0, "all methods": {"on_each_member's_sign": {"agree": 2, "disagree": 0}, "on_each_pair's_order": {"agree": 1, "disagree": 0}}, "PBEsol against r2SCAN": {"on_each_member's_sign": {"agree": 2, "disagree": 0}, "on_each_pair's_order": {"agree": 1, "disagree": 0}, "mean_difference": -2.6, "mean_absolute_difference_as_percent_of_the_mean_size": 9.3, "mean_absolute_difference_in_changes_between_members_as_percent_of_their_mean_size": 3.0}, "RPBE against r2SCAN": {"on_each_member's_sign": {"agree": 2, "disagree": 0}, "on_each_pair's_order": {"agree": 1, "disagree": 0}, "mean_difference": -6.2, "mean_absolute_difference_as_percent_of_the_mean_size": 22.1, "mean_absolute_difference_in_changes_between_members_as_percent_of_their_mean_size": 28.4}}}]}